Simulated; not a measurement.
{"formula": "ErWB4", "space_group": "Pbam", "property": "effective masses", "method": {"name": "r²SCAN without spin–orbit coupling or phonons, as the bare bands' conductivity masses, averaged over each edge's carriers at 300 K", "program": "Our DFT code and BoltzTraP2 26.3.1", "known_error": "We have no test with 4f electrons in the core, and in our tests against HSE06 with spin–orbit coupling, r²SCAN's mean masses were 8% off for the electrons of 12 semiconductors and 13% off for the holes of nine, which were mostly too light."}, "notes": ["A carrier's mass is the harmonic mean over directions.", "The distance to the next band is the least at one k-point, among the states within 0.1 eV of the edge.", "Spin–orbit coupling on its heavy atoms can change the masses markedly.", "Real 4f levels, which are left out, can lie within the gap, and then take the place of a band edge.", "Spin–orbit coupling splits a degenerate valence top, and can make the holes' density-of-states mass lighter.", "Coordinates of k are in the reciprocal axes of the conventional cell.", "The remaining notes are on the crystal's structure and ground state.", "Er is calculated as trivalent, with its 4f electrons held in the core, so their moment and levels are left out. Its PAW file is pslibrary's, regenerated with an added f projector that was set by agreement with VASP.", "In an intermetallic compound, boride, carbide or silicide of a transition metal, the gap in r²SCAN can be too wide as well as too narrow.", "The ground state's values with spin–orbit coupling are our DFT code's without it, plus the changes that VASP finds in r²SCAN, since our DFT code can't add it with our PAW files that hold 4f electrons in the core."], "values": {"electron_mass_mₑ": 0.51, "electron_masses_by_direction_mₑ": {"along c": 0.39, "along a": 0.49, "along b": 0.77}, "electron_density_of_states_mass_mₑ": 1.7, "effective_density_of_conduction_states_at_300_K_per_cm3": 5.4e+19, "conduction_bottom_at": "near k = (0.38, 0.06, 0.11)", "distance_to_the_next_conduction_band_eV": 0.06, "hole_mass_mₑ": 0.36, "hole_masses_by_direction_mₑ": {"along c": 0.15, "along a": 0.87, "along b": 2.2}, "hole_density_of_states_mass_mₑ": 1.1, "effective_density_of_valence_states_at_300_K_per_cm3": 2.7e+19, "valence_top_at": "zone-boundary point k = (0.5, 0, 0)", "distance_to_the_next_valence_band_eV": 0.0}, "structure": {"cell": {"a": 5.998, "b": 11.586, "c": 3.599}, "sites": [["Er", "4g", 0.1277, 0.1492, 0], ["W", "4g", 0.1306, 0.4158, 0], ["B", "4h", 0.0233, 0.6938, 0.5], ["B", "4h", 0.1142, 0.5477, 0.5], ["B", "4h", 0.1331, 0.9682, 0.5], ["B", "4h", 0.2124, 0.8135, 0.5]], "relaxed_in": "r²SCAN", "starting_structure": "a calculated one from the Materials Project"}, "ground_state": {"method": "r²SCAN", "program": "our DFT code", "energy_above_hull_meV_per_atom": 0, "magnetic_order_without_4f_moments": "none"}, "notes_on_the_results": {"notes": ["Two bands meet at the valence top."]}, "run_times": {"this_property": ["Our DFT code, r²SCAN single point with band energies, 6 runs (24 atoms, 96 k-points): from 10 s (bands at 50 k-points) to 28 s (bands at 246 k-points) on 16 vCPUs (AMD EPYC), summing to 1.9 min.", "Our DFT code, r²SCAN single point with band energies (24 atoms, 96 k-points, bands at 2 k-points): 19 s on 4 vCPUs (AMD EPYC).", "BoltzTraP2, band interpolation and Boltzmann transport (24 atoms, 5 bands, 769 irreducible k-points): 23 s on 4 vCPUs (Intel Xeon).", "Together these used 33 vCPU-minutes."]}}